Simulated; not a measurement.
{"formula": "Ca2MnGaSe5", "space_group": "Cmc2_1", "property": "orbital make-up of the electronic states", "method": {"name": "r²SCAN, with Löwdin's projections of the states", "program": "our DFT code", "known_error": "In our tests on 61 crystals, our DFT code and VASP agreed within 0.05 eV on a centre and 1 point on a share nine times in ten, but another choice of orbitals often changes a share by 10 to 60% of itself, and typically moves a centre by 0.1 eV, or by 0.3 for an early metal's d and 0.7 for a metal's p."}, "notes": ["Our DFT code projects the states on free atoms' orbitals, made orthogonal by Löwdin's method, and our own script averages over energy, so counts and shares are approximate.", "A shell's centre is the mean energy of the middle 80% of its filled states, over all its element's atoms, and its marks are the means around their 10% and 90% points. Its count includes its share of the bonds, so a formally empty shell has one too.", "Energies are from the Fermi level, and states are counted down to −12 eV, or −17 for Ga 4s, Ga 4p and Se 4p. A shell may have gaps between its marks, so its centre is a mean and needn't be a level. Weight in a distant band can pull a mark far out, and the centre too.", "Densities of states are of both spins, and are converged to about 5%, except beside narrow peaks and in dips. Those at the Fermi level are averaged over about 0.1 eV, so beside a steep edge they take in its tail.", "The rest of the states lies in shells that aren't named, such as most elements' outer s, or in no orbital, as between the atoms. Most metals' empty p shells aren't projected on, so their neighbours' counts and shares take in part of that weight.", "The empty d shell of Ca is projected on for the shares, and not for the counts.", "The d shell of Ca is wide enough to take in part of the neighbours' states, so its weight at the Fermi level can be too high.", "These states are calculated without spin–orbit coupling, which would split Se 4p.", "The remaining notes are on the crystal's structure and ground state.", "Without a U, r²SCAN can turn an insulating sulfide or selenide with moments into a metal, as r²SCAN did GaV₄S₈ in our tests, though most such metals had no gap in HSE06 either.", "r²SCAN can give a metal moments that are too large, or that the real one lacks, and can choose the wrong order."], "caution": "The crystal's structure or ground state is in some doubt; see the notes after the results.", "structure": {"cell": {"a": 3.887, "b": 17.737, "c": 12.546}, "sites": [["Ca", "4a", 0, 0.0999, 0], ["Ca", "4a", 0, 0.1255, 0.34], ["Mn", "4a", 0, 0.2257, 0.6067], ["Ga", "4a", 0, 0.4284, 0.2099], ["Se", "4a", 0, 0.0574, 0.5956], ["Se", "4a", 0, 0.2693, 0.9682], ["Se", "4a", 0, 0.2935, 0.2405], ["Se", "4a", 0, 0.3671, 0.6604], ["Se", "4a", 0, 0.4921, 0.3746]], "relaxed_in": "r²SCAN", "starting_structure": "a calculated one from the Alexandria database"}, "values": {"filled_shells": {"Mn 3d": {"electrons_per_atom": 5.3, "centre_eV": -3.3, "lower_mark_eV": -4.3, "upper_mark_eV": -1.5}, "Ga 4s": {"electrons_per_atom": 1.0, "centre_eV": -7.86, "lower_mark_eV": -13.9, "upper_mark_eV": -5.0}, "Ga 4p": {"electrons_per_atom": 1.8, "centre_eV": null, "lower_mark_eV": null, "upper_mark_eV": -2.3}, "Se 4p": {"electrons_per_atom": 4.9, "centre_eV": -2.65, "lower_mark_eV": -4.8, "upper_mark_eV": -1.1}}, "states_at_the_fermi_level_per_eV_per_atom": 0.19, "mean_states_per_eV_per_atom_in_ranges_from_the_fermi_level": {"−1.5 to 0 eV": 0.4, "−0.3 to 0 eV": 0.23, "0 to 0.3 eV": 0.13, "0 to 1.5 eV": 0.075}, "shares_at_the_fermi_level_percent": {"Se 4p": 72, "Mn 3d": 20, "Ca 3d": 3, "Ga 4p": 1, "the rest": 4}, "states_at_the_fermi_level_per_eV_per_atom_of_its_element": {"Ca 3d": 0.029, "Mn 3d": 0.35, "Ga 4s": 0.002, "Ga 4p": 0.014, "Se 4p": 0.25}}, "ground_state": {"method": "r²SCAN", "program": "our DFT code", "energy_above_hull_meV_per_atom": 75, "magnetic_order": "ferromagnetic", "kind_of_order_is_decided_in_this_method": false}, "notes_on_the_results": {"notes": ["Part of Ga 4p lies far down, among the s bands, which pull its lower mark down to −13.2 eV, and can pull its centre too, which comes out at −6.44 eV, so neither is given as a value.", "Within 1.5 eV of the Fermi level the density of states, per eV and atom and averaged over about 0.1 eV, is highest (0.98) at the lower end of that range. Unaveraged, it is under 0.002, as in a gap or a very light band, from about +0.87 to +1.42 eV.", "The remaining notes are on the crystal's structure and ground state.", "The magnetic order is undecided, since the lowest states are too close to rank with confidence."]}, "run_times": {"this_property": ["Our DFT code, r²SCAN single point with density of states, 2 runs (18 atoms, 243 k-points, 1,734-point k-mesh for the density of states, spin-polarised): 10 min each on 16 vCPUs (AMD EPYC).", "Of these, the runs added for the analysis of the shells (methods run: r²SCAN) used 2.7 vCPU-hours.", "Of these, the runs added for the analysis of the Fermi level (methods run: r²SCAN) used 2.7 vCPU-hours.", "A calculation may also rest on runs that weren't added for it."]}}